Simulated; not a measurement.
{"formula": "SrAg2SiS4", "space_group": "I222", "property": "Raman spectrum", "method": {"name": "harmonic modes at Γ, from force constants, Born charges and Raman tensors by perturbation theory in r²SCAN, with Placzek's formula for a powder's areas at 532 nm and 300 K, off resonance", "program": "The DFT code, with our own scripts for the modes, their symmetries and their areas", "known_error": "In our tests on 40 insulators, half of 110 measured Raman lines were met within 1.4%, and nine in ten within 7%; the line of largest area was the one that is measured strongest in 8 of 10 crystals (whose spectra we took from memory), and no efficiency was set against a measured one."}, "notes": ["Strongest means of largest area. Widths aren't calculated, and a narrow line may stand taller.", "Only a few kinds of bond are examined in naming a mode's motion, so it may also stretch others.", "Stability away from Γ wasn't calculated.", "The remaining notes are on the crystal's structure and ground state.", "r²SCAN puts Cu's and Ag's filled d levels too high, so such a compound's gap is typically 0.6 to 1.1 eV too narrow, and can close."], "caution": "Some of these results are doubtful; see the notes after them.", "values": {"lines_allowed_by_symmetry": 21, "strongest_line_cm-1": 392, "strongest_line_percent_of_area": 42, "strongest_line_efficiency_1e-9_per_cm_per_sr": 820, "total_efficiency_1e-9_per_cm_per_sr": 2000, "lines": [{"frequency_cm-1": 46, "symmetry": "A", "area_percent_of_strongest": null, "kinetic_energy_and_motion": "Ag 100%"}, {"frequency_cm-1": 55, "symmetry": "B1", "area_percent_of_strongest": 9, "kinetic_energy_and_motion": "Ag 52%, Sr 26%, S 20%"}, {"frequency_cm-1": 57, "symmetry": "B3", "area_percent_of_strongest": 6, "kinetic_energy_and_motion": "Sr 48%, Ag 41%"}, {"frequency_cm-1": 60, "symmetry": "B2", "area_percent_of_strongest": 8, "kinetic_energy_and_motion": "Ag 40%, Sr 33%, S 25%"}, {"frequency_cm-1": 70, "symmetry": "B3", "area_percent_of_strongest": 30, "kinetic_energy_and_motion": "Ag 71%, Sr 18%"}, {"frequency_cm-1": 91, "symmetry": "B2", "area_percent_of_strongest": 1, "kinetic_energy_and_motion": "Ag 53%, Sr 22%, S 21%"}, {"frequency_cm-1": 104, "symmetry": "B2", "area_percent_of_strongest": 2, "kinetic_energy_and_motion": "Ag 41%, S 26%, Sr 24%"}, {"frequency_cm-1": 124, "symmetry": "B3", "area_percent_of_strongest": "<1", "kinetic_energy_and_motion": "S 73%, Sr 15%"}, {"frequency_cm-1": 133, "symmetry": "B1", "area_percent_of_strongest": "<1", "kinetic_energy_and_motion": "Sr 55%, S 37%"}, {"frequency_cm-1": 170, "symmetry": "B2", "area_percent_of_strongest": "<1", "kinetic_energy_and_motion": "S 81%; turns SiS₄ groups"}, {"frequency_cm-1": 183, "symmetry": "A", "area_percent_of_strongest": "<1", "kinetic_energy_and_motion": "S 100%; bends SiS₄ groups"}, {"frequency_cm-1": 196, "symmetry": "B3", "area_percent_of_strongest": "<1", "kinetic_energy_and_motion": "S 55%, Ag 28%, Si 17%; stretches Ag–S"}, {"frequency_cm-1": 233, "symmetry": "B1", "area_percent_of_strongest": "<1", "kinetic_energy_and_motion": "S 97%; turns SiS₄ groups"}, {"frequency_cm-1": 244, "symmetry": "A", "area_percent_of_strongest": 46, "kinetic_energy_and_motion": "S 100%; bends SiS₄ groups"}, {"frequency_cm-1": 261, "symmetry": "B1", "area_percent_of_strongest": 4, "kinetic_energy_and_motion": "S 82%, Si 17%; bends SiS₄ groups"}, {"frequency_cm-1": 284, "symmetry": "B3", "area_percent_of_strongest": 18, "kinetic_energy_and_motion": "S 85%; bends SiS₄ groups"}, {"frequency_cm-1": 293, "symmetry": "B2", "area_percent_of_strongest": 9, "kinetic_energy_and_motion": "S 80%; bends SiS₄ groups"}, {"frequency_cm-1": 392, "symmetry": "A", "area_percent_of_strongest": 100, "kinetic_energy_and_motion": "S 100%; stretches Si–S symmetrically"}, {"frequency_cm-1": 494, "symmetry": "B1", "area_percent_of_strongest": "<1", "kinetic_energy_and_motion": "Si 63%, S 37%; stretches Si–S antisymmetrically"}, {"frequency_cm-1": 505, "symmetry": "B3", "area_percent_of_strongest": 1, "kinetic_energy_and_motion": "Si 60%, S 40%; stretches Si–S antisymmetrically"}, {"frequency_cm-1": 512, "symmetry": "B2", "area_percent_of_strongest": 1, "kinetic_energy_and_motion": "Si 61%, S 39%; stretches Si–S antisymmetrically"}], "optical_modes_by_where_symmetry_allows_them": {"Raman": "4A", "Raman and infrared": "5B1 + 6B2 + 6B3"}, "mean_electronic_permittivity": 5.74}, "structure": {"cell": {"a": 6.747, "b": 6.841, "c": 7.626}, "sites": [["Ag", "4i", 0, 0, 0.2966], ["Sr", "2b", 0.5, 0, 0], ["Si", "2d", 0, 0.5, 0], ["S", "8k", 0.1827, 0.3164, 0.8422]], "relaxed_in": "r²SCAN", "starting_structure": "a calculated one, made by putting other elements into a structure from the Materials Project or the Crystallography Open Database and relaxing it with the learned potential PET-OMat"}, "ground_state": {"method": "r²SCAN", "program": "dft", "energy_above_hull_meV_per_atom": 0, "magnetic_order": "none"}, "notes_on_the_results": {"notes": ["Its lines under 50 cm⁻¹ aren't counted among the strongest, in the shares or in the efficiencies. They lie close to the laser's own line, and their areas go nearly as the inverse square of an unsure frequency. As calculated, and in percent of the strongest line above 50 cm⁻¹, the area is 70 at 46 cm⁻¹.", "In the vibration at 392 cm⁻¹, with the largest move of an atom taken as 0.1 Å, the first-order changes of length include +0.10 Å for Si–S (2.13 Å long), −0.04 to −0.03 Å for Ag–S (2.51 to 2.71 Å long, and changing most at 2.71) and −0.06 to 0.00 Å for Sr–S (3.15 to 3.27 Å long, and changing most at 3.27).", "With a least direct gap of only 1.56 eV in r²SCAN, the Raman strengths are rough, and in our test a gap of 1.2 eV gave ZnO the wrong strongest line. They grow fast as a gap narrows, so any error in the gap shows in them, and a laser of 2.33 eV that is near the real gap, or above it, gives other strengths, by resonance.", "Polar modes are given at their transverse frequencies, with only the Raman area that is scattered within about 15 cm⁻¹ of those. Their longitudinal and oblique waves scatter at other frequencies, up to 537 cm⁻¹, and are left out of the lines, the total and the shares."]}, "run_times": {"this_property": ["r²SCAN DFPT Γ-point phonons, permittivity and Born charges with their ground state (8 atoms, 96 k-points, further k-points of its own for the field's response): 96 s on 4 vCPUs (Intel Xeon Platinum 8488C).", "r²SCAN DFPT Raman tensors and χ⁽²⁾ with their ground state (8 atoms, 4×4×4 k-mesh, 6×6×6 k-mesh for the density and further k-points of its own for the field's response): 1.8 min on 16 vCPUs (AMD EPYC).", "Together these used 35 vCPU-minutes."]}}